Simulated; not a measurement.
{"formula": "LaNi4P2", "space_group": "P4_2/mnm", "property": "orbital make-up of the electronic states", "method": {"name": "r²SCAN, with Löwdin's projections of the states", "program": "our DFT code", "known_error": "In our tests on 61 crystals, our DFT code and VASP agreed within 0.05 eV on a centre and 1 point on a share nine times in ten, but another choice of orbitals often changes a share by 10 to 60% of itself, and typically moves a centre by 0.1 eV, or by 0.3 for an early metal's d and 0.7 for a metal's p."}, "notes": ["Our DFT code projects the states on free atoms' orbitals, made orthogonal by Löwdin's method, and our own script averages over energy, so counts and shares are approximate.", "A shell's centre is the mean energy of the middle 80% of its filled states, over all its element's atoms, and its marks are the means around their 10% and 90% points. Its count includes its share of the bonds, so a formally empty shell has one too.", "Energies are from the Fermi level, and states are counted down to −12 eV, or −17 for La 5d and P 3p. A shell may have gaps between its marks, so its centre is a mean and needn't be a level. Weight in a distant band can pull a mark far out, and the centre too.", "Densities of states are of both spins, and are converged to about 5%, except beside narrow peaks and in dips. Those at the Fermi level are averaged over about 0.1 eV, so beside a steep edge they take in its tail.", "The rest of the states lies in shells that aren't named, such as most elements' outer s, or in no orbital, as between the atoms. Most metals' empty p shells aren't projected on, so their neighbours' counts and shares take in part of that weight.", "The d shell of La is wide enough to take in part of the neighbours' states, so its weight in the filled states and at the Fermi level can be too high.", "The f shell of La is empty in the free atom, so its count is mixed in from other states, and its weight in the filled states and at the Fermi level depends much on the projection."], "structure": {"cell": {"a": 7.33, "c": 3.568}, "sites": [["La", "2a", 0, 0, 0], ["Ni", "8i", 0.1577, 0.587, 0], ["P", "4f", 0.2774, 0.2774, 0]], "relaxed_in": "r²SCAN", "starting_structure": "a calculated one from the Alexandria database"}, "values": {"filled_shells": {"La 5d": {"electrons_per_atom": 2.6, "centre_eV": null, "lower_mark_eV": null, "upper_mark_eV": -0.7}, "La 4f": {"electrons_per_atom": 0.3, "centre_eV": -2.38, "lower_mark_eV": -6.2, "upper_mark_eV": -0.4}, "Ni 3d": {"electrons_per_atom": 8.9, "centre_eV": -1.96, "lower_mark_eV": -3.8, "upper_mark_eV": -0.7}, "P 3p": {"electrons_per_atom": 3.8, "centre_eV": -4.54, "lower_mark_eV": -6.8, "upper_mark_eV": -1.4}}, "states_at_the_fermi_level_per_eV_per_atom": 0.87, "mean_states_per_eV_per_atom_in_ranges_from_the_fermi_level": {"−1.5 to 0 eV": 1.35, "−0.3 to 0 eV": 0.85, "0 to 0.3 eV": 0.74, "0 to 1.5 eV": 0.42}, "shares_at_the_fermi_level_percent": {"Ni 3d": 68, "P 3p": 17, "La 5d": 8, "La 4f": 1, "the rest": 6}, "states_at_the_fermi_level_per_eV_per_atom_of_its_element": {"La 5d": 0.51, "La 4f": 0.079, "Ni 3d": 1.03, "P 3p": 0.51}}, "ground_state": {"method": "r²SCAN", "program": "our DFT code", "energy_above_hull_meV_per_atom": 95, "magnetic_order": "none"}, "notes_on_the_results": {"notes": ["Part of La 5d lies far down, among the s bands, which pull its lower mark down to −10.3 eV, and can pull its centre too, which comes out at −3.72 eV, so neither is given as a value.", "Within 1.5 eV of the Fermi level the density of states, per eV and atom and averaged over about 0.1 eV, is highest (2.07) at −1.25 eV. Within 1.5 eV of the Fermi level it is lowest (0.21) at +0.65 eV."]}, "run_times": {"this_property": ["Our DFT code, r²SCAN single point with density of states (14 atoms, 250 k-points, 1,458-point k-mesh for the density of states): 38 s on 16 vCPUs (Intel Xeon)."]}}